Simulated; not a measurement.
{"formula": "Cs2Ag2MnBr6", "space_group": "R-3m", "property": "band gap", "method": {"name": "HSE06, without phonons or spin–orbit coupling", "program": "dft", "known_error": "We have no test on such magnets, and in our tests on 44 magnetic insulators of 3d metals HSE06 missed the measured gap by 0.7 eV on average."}, "notes": ["Whether the gap is direct is judged in the zone of the magnetic cell, which is twice as large as the crystal's primitive cell and folds its bands.", "Excitations within a partly filled d shell can absorb light far below this gap.", "The remaining notes are on the crystal's structure and ground state.", "r²SCAN+U+rVV10 can choose the wrong magnetic order, or give one to a crystal that really has none."], "values": {"band_gap_eV": 2.8, "gap_type": "direct", "least_direct_gap_eV": 2.8, "sizes_of_the_largest_moments_within_atomic_spheres_μB": {"Mn": 4.54}}, "structure": {"cell": {"a": 8.074, "c": 19.527}, "sites": [["Cs", "6c", 0, 0, 0.241], ["Ag", "6c", 0, 0, 0.4269], ["Mn", "3a", 0, 0, 0], ["Br", "18h", 0.1499, 0.8501, 0.0851]], "relaxed_in": "r²SCAN+U+rVV10 (U = 1.7 eV on Mn)", "starting_structure": "a calculated one from the Alexandria database"}, "ground_state": {"method": "r²SCAN+U+rVV10", "program": "dft", "energy_above_hull_meV_per_atom": 72, "band_gap_eV": 2.13, "magnetic_order": "antiferromagnetic"}, "run_times": {"this_property": ["HSE06 single point with band energies (22 atoms, 12 k-points, bands at 6 k-points, spin-polarised): 73 s on 32 vCPUs (Intel Xeon)."]}}